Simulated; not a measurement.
{"formula": "KNa2PuCl6", "space_group": "R3", "property": "electric field gradients and quadrupole couplings", "method": {"name": "r²SCAN+U (U = 1 eV on Pu)", "program": "dft", "known_error": "In our tests on 74 crystals, none a known magnet or with a U, 83 quadrupole couplings lay typically 10% from the measured ones, but small ones can be far off, and in four salts with nearly degenerate d orbitals Fe's Mössbauer splittings were mostly 1.6 to 3 times too large."}, "notes": ["The gradients are for atoms at rest. Vzz is the tensor's principal value of largest size. A coupling is the size of eQVzz/h, for the isotope's tabulated quadrupole moment Q (Stone, IAEA, INDC(NDS)-0833, 2021). A site's number counts its element's sites in the structure's order.", "Spin–orbit coupling is left out, which can move the gradients at and beside Pu. In our tests it moved some heavy elements' by next to nothing, and Bi's in Bi₂Se₃ by over half.", "The remaining notes are on the crystal's structure and ground state.", "With spin–orbit coupling a gap in r²SCAN+U is usually too narrow, so it needn't be nearer the real one than the gap without.", "r²SCAN+U can choose the wrong magnetic order, or give one to a crystal that really has none."], "caution": "Some of these results are doubtful; see the notes after them.", "values": {"sites": {"K": {"Vzz_1e21_V_per_m2": 0.74, "asymmetry": 0.14, "isotope": "39K", "quadrupole_coupling_size_MHz": 1.08, "highest_NQR_line_MHz": 0.544}, "Na1": {"Vzz_1e21_V_per_m2": 0.147, "asymmetry": 0.47, "isotope": "23Na", "quadrupole_coupling_size_MHz": 0.37, "highest_NQR_line_MHz": 0.192}, "Na2": {"Vzz_1e21_V_per_m2": 0.043, "asymmetry": 0.5, "isotope": "23Na", "quadrupole_coupling_size_MHz": 0.108, "highest_NQR_line_MHz": 0.056}, "Pu": {"Vzz_1e21_V_per_m2": null}, "Cl1": {"Vzz_1e21_V_per_m2": 3.62, "asymmetry": 0.72, "Vzz_axis": "towards a neighbouring Pu", "isotope": "35Cl", "quadrupole_coupling_size_MHz": 7.14, "highest_NQR_line_MHz": 3.87}, "Cl2": {"Vzz_1e21_V_per_m2": 3.24, "asymmetry": 0.74, "isotope": "35Cl", "quadrupole_coupling_size_MHz": 6.39, "highest_NQR_line_MHz": 3.47}}}, "structure": {"cell": {"a": 7.187, "c": 19.423}, "sites": [["K", "3a", 0, 0, 0], ["Na", "3a", 0, 0, 0.2019], ["Na", "3a", 0, 0, 0.7127], ["Pu", "3a", 0, 0, 0.5154], ["Cl", "9b", 0.0087, 0.3477, 0.7806], ["Cl", "9b", 0.0718, 0.7142, 0.2747]], "relaxed_in": "r²SCAN+U (U = 1 eV on Pu)", "starting_structure": "a calculated one from the Alexandria database"}, "ground_state": {"method": "r²SCAN+U", "program": "dft", "energy_above_hull_meV_per_atom": 31, "magnetic_order": "ferromagnetic", "kind_of_order_is_decided_in_this_method": false}, "notes_on_the_results": {"notes": ["In 10²¹ V/m², Vzz comes out as +6.08 (asymmetry 0.81) at Pu. That isn't given as a value, since the f shell may be partly filled, and this calculation can't be relied on for which of its orbitals are filled.", "By Löwdin's projections, Cl1's p orbital along the axis of Vzz holds 1.81 electrons, and the two across it 1.89 each on average; Cl2's p orbital along the axis of Vzz holds 1.81 electrons, and the two across it 1.89 each on average. These counts move charge from anions to cations, so they compare only between sites with like neighbours, and to about 0.03 electron. In our tests an imbalance of under 0.2 electron followed the gradient poorly.", "The gradients are those of the magnetic state, whose order, uneven filling of the orbitals or slight distortion can give a site a gradient or an asymmetry that the structure's symmetry forbids. Where it makes a site's atoms differ, the largest is given. Vzz runs from +2.78 to +3.62 at Cl1 and from −2.35 to +3.24 at Cl2. An NQR line leaves out the hyperfine field of that order, which would split it.", "Where the asymmetry is near 1, Vzz's sign and axis say little.", "The remaining notes are on the crystal's structure and ground state.", "The ground state's moments on plutonium are the spins alone, without the orbital moments that spin–orbit coupling brings. The real moments on plutonium, and their order, may be quite different, or they may vanish.", "The magnetic order is undecided, since the lowest states are too close to rank with confidence. The spins lie 7.2 Å or more apart and hardly couple, so they would be paramagnetic at all but the lowest temperatures.", "An order of the f orbitals strains the crystal by up to 0.2% and shifts atoms by up to 0.04 Å, which is averaged out in the structure that is given.", "The electrons with a U may settle in several states, and this is the lowest that a search found in this cell."]}, "run_times": {"this_property": ["r²SCAN+U single point with electric field gradients (10 atoms, 144 k-points, spin-polarised): 73 s on 16 vCPUs (Intel Xeon).", "r²SCAN+U single point (10 atoms, 144 k-points, spin-polarised): 2.0 min on 16 vCPUs (Intel Xeon).", "Together these used 52 vCPU-minutes."]}}